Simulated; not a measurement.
{"formula": "CoAs3", "space_group": "Im-3", "property": "point defect", "of": {"defect": "S on As's site"}, "method": {"name": "HSE06 supercell at one k-point, with the atoms held where r²SCAN left them after a search in PBEsol, and corrected for its size", "program": "VASP 6.6.1, with our DFT code for the band gap and the permittivities, our DFT code for the step to the valence-band top, and pydefect 0.10.1 for the correction", "known_error": "Twenty donors' levels were 0.13 eV from measured ones on average, but the eight deeper than 0.1 eV were 0.3 off and the worst 1.2. Any check of this hybrid's levels against measurement, here or in the notes, used r²SCAN's step from the supercell's highest filled level to the valence-band top. None was repeated with the hybrid's own step, which is used here. That step is calculated in our DFT code, and is taken to be the same in VASP."}, "notes": ["Only the nearest neighbours are listed, so longer bonds may be left out.", "HSE06 may make the gap of a non-magnetic compound of Co far too wide, as it does pyrite's by over 1 eV, so levels may lie nearer one edge or both than is given."], "caution": "Some of these results are doubtful; see the notes after them.", "structure": {"cell": {"a": 8.2}, "sites": [["Co", "8c", 0.25, 0.25, 0.25], ["As", "24g", 0, 0.1507, 0.3417]], "relaxed_in": "r²SCAN", "starting_structure": "a measured one from the Crystallography Open Database"}, "values": {"host_band_gap_eV": 0.61, "stable_charges": [1, 0], "further_charges_may_be_stable": true, "transition_levels": [{"charges": "+1/0", "above_valence_band_eV": null, "below_conduction_band_eV": null}]}, "ground_state": {"method": "r²SCAN", "program": "our DFT code", "energy_above_hull_meV_per_atom": 0, "magnetic_order": "none"}, "notes_on_the_results": {"notes": ["Charges from +1 to −1 were calculated, in a supercell of 64 atoms whose images lie 11.6 Å apart. There, at one mean-value k-point, away from Γ, VASP relaxed ten defect structures with PBEsol, and then, with r²SCAN, the best at each charge that the defect held. A relaxation stops, often at its first step in the second functional, once it is predicted to gain under 4 meV more in the first or 8 meV in the second, and that gain is counted. One that runs out of steps may have up to 50 meV left. The size correction (after Kumagai and Oba) uses a static permittivity of 24, from our DFT code's perturbation theory with r²SCAN. That functional gives this crystal a direct gap of only 0.18 eV, so the permittivity is a rough one, from a coarse k-mesh that avoids the points of high symmetry.", "VASP then ran HSE06 on two of the defect's structures and on the perfect cell, with the atoms held. Those are the states that were stable in r²SCAN or might become so, and the hybrid hasn't tested any other charge. The valence-band top is the perfect cell's highest level, moved by HSE06's own step from its k-point to the true top, and the gap of 0.6 eV is HSE06's by our DFT code. The step from the perfect cell's highest filled level to the valence-band top is 1.09 eV, by two HSE06 runs in our DFT code on r²SCAN's structures: the perfect supercell at its one k-point, and the crystal's own cell on a k-mesh. Having only one k-point shifts that level, usually downwards through the exact exchange, and counting the step from it cancels that error.", "A carrier is widely spread in the hybrid. In so small a cell its exchange with itself and the size correction then make its level too deep, so that isn't settled.", "As the Fermi level rises through the gap, the defect's charge goes from +1 to 0. (+1/0) isn't settled, and came out 0.13 eV above the valence-band top and 0.48 eV below the conduction-band bottom. No negative state was found to be stable in the gap.", "Counting from the valence-band top, the study from r²SCAN's energies, in the same gap, has (+1/0) shallow, about 0.023 eV from the conduction-band bottom by a hydrogen-like model.", "At a charge of +1, it has 2 Co at 2.25 Å and 2 As at 2.45 to 2.69 Å, where As had 2 Co at 2.33 Å and 2 As at 2.47 to 2.60 Å. At a charge of 0, with one unpaired electron and 63% of the atoms' spin on four Co, it has 2 Co at 2.24 Å and 2 As at 2.46 to 2.70 Å, where As had 2 Co at 2.33 Å and 2 As at 2.47 to 2.60 Å.", "At a charge of 0 a carrier has a wide orbital, which in so small a cell gains up to 0.12 eV too much by exchange with itself, so it may be bound that much less.", "At a charge of −1 the extra electrons spread widely from each of the search's usual starting structures that settled in PBEsol, whose conduction band lies too low. So four distorted starting structures were relaxed again at a k-point where that band lies 0.15 eV higher. None gave a settled structure with those electrons localised in the gap. A DX centre isn't ruled out.", "The remaining notes are on the crystal's structure and ground state.", "In r²SCAN, a gap as narrow as this crystal's is often half the real one, or less."]}, "run_times": {"this_property": ["Our DFT code, r²SCAN single point (16 atoms, 32 k-points): 14 s on 4 vCPUs (Intel Xeon Platinum 8175M).", "Our DFT code, HSE06 single point with band energies, 2 runs (16 atoms, 4×4×4 k-mesh): 55 s (bands at 2 k-points) and 2.3 min (bands at 1 k-point) on 16 vCPUs.", "Our DFT code, r²SCAN single point with band energies (16 atoms, 4×4×4 k-mesh, bands at 4 k-points): 8 s on 4 vCPUs (Intel Xeon 6975P-C).", "Our DFT code, r²SCAN DFPT permittivity and Born charges with their ground state (16 atoms, 3×3×3 k-mesh): 26 min on 4 vCPUs (Intel Xeon 6975P-C).", "Our DFT code, r²SCAN DFPT Γ-point phonons with their ground state (16 atoms, 3×3×3 k-mesh): 93 min on 4 vCPUs (Intel Xeon Platinum 8124M).", "pydefect, finite-size charge corrections, 10 runs: 2 to 3 s each on 4 vCPUs (AMD EPYC), summing to 22 s.", "Our DFT code, HSE06 single point of the perfect supercell for the step to the valence-band top (64 atoms, 1 k-point): 50 s on 16 vCPUs (Intel Xeon).", "Our DFT code, HSE06 single point with band edges for the step to the valence-band top (16 atoms, 125 k-points): 1.9 min on 16 vCPUs (Intel Xeon).", "Its runs, timed or not, include those on the perfect crystal, and the semilocal search for the defect's structures."]}}